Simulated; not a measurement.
{"formula": "RuIr2", "space_group": "Immm", "property": "optical response and colour of a metal", "method": {"name": "r²SCAN", "program": "dft", "known_error": "In our tests on 21 metals, its reflectance near 633 nm missed the measured one by 4 percentage points in the median, but by 19 to 28 in copper, TiN and AuAl₂, and in an earlier test by 38 in VN."}, "notes": ["The spectrum is that of independent particles, without local fields or spin–orbit coupling. The free electrons' damping isn't calculated, but taken as 0.1 eV. The transitions between bands are smeared by 0.1 eV, and their lifetimes, which would smooth peaks and dips, are left out.", "A reflectance is a flat surface's at normal incidence, and the colour is that of its mirror reflection in daylight. They and ε are means over polarisations. The film is free-standing and has that mean ε, and the sunlight is AM1.5G. The sphere is far smaller than the wavelength, and a value for a range is a mean over photon energy.", "The lowest plasmon is taken as the first energy at which ε₁ rises through zero with an ε₂ under 2, or under 5 if that zero is sharp."], "structure": {"cell": {"a": 2.701, "b": 3.823, "c": 8.114}, "sites": [["Ru", "2a", 0, 0, 0], ["Ir", "4i", 0, 0, 0.3348]], "relaxed_in": "r²SCAN", "starting_structure": "a calculated one from the Alexandria database"}, "values": {"unscreened_plasma_energy_of_free_electrons_eV": 9.23, "least_unscreened_plasma_energy_over_polarisations_eV": 8.95, "polarisation_of_plasmon_and_onset": "none, as they are those of the mean ε", "lowest_plasmon_eV": null, "interband_onset_eV": null, "reflectance_percent": {"450 nm": 75, "550 nm": 75, "633 nm": 76, "650 nm": 76}, "permittivity_at_633_nm": {"ε1": -25, "ε2": 43}, "interband_ε2": {"0.5 eV": 99, "0.75 eV": 54, "1 eV": 52, "1.25 eV": 46, "1.5 eV": 45, "2 eV": 41, "3 eV": 21, "5 eV": 5.4}, "plasmonic_quality_−ε1/ε2_at_633_nm": 0.58, "colour_CIELAB": {"L*": 89, "a*": 0, "b*": 0, "C*": 1}, "sunlight_absorbed_by_an_opaque_piece_percent": 21, "daylight_through_a_10_nm_film_percent": 8, "width_of_hyperbolic_range_eV": 0.0, "absorption_of_a_small_sphere_in_water_um2_per_um3": {"400 to 700 nm": 6.4, "700 to 1350 nm": 2.0}, "mean_interband_ε2_from_800_to_2500_nm": 54}, "ground_state": {"method": "r²SCAN", "program": "dft", "energy_above_hull_meV_per_atom": 7, "magnetic_order": "none"}, "notes_on_the_results": {"notes": ["The free electrons' plasma energy is 9.23 eV (9.7 along a, 9.0 along b and 8.9 along c). The mean ε₁ first rises through zero at 9.13 eV, but with an ε₂ of 2.9 that is too damped to count as a plasmon. With such a loss a zero counts only if its width is under a fifth of its energy, and this one's width is 4.89 eV. The mean ε has no plasmon up to 24 eV.", "The mean ε₂ of the transitions between bands is already over 1 at 0.3 eV, the lowest energy that is looked at, so no onset is given.", "The absorption of a small sphere of it in water has no strong, clear peak between 0.5 and 5 eV, but rises to 31 μm² per μm³ by 5 eV. The sphere's plasmon needs ε₁ near −3.5 and a small ε₂."]}, "run_times": {"this_property": ["r²SCAN single point with independent-particle optics (3 atoms, 1,536 k-points, 768-point k-mesh for the optics, 56 bands, k·p interpolation between the k-points): 80 s on 4 vCPUs (Intel Xeon)."]}}